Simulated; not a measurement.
{"material": "ZrO2 with Ga on 9.38% of the cation sites and V on 9.38% of the cation sites, stress-free", "series": ["Fluorite oxides with 3 Ga on cation sites and 3 V on cation sites, in a cell of 32 formula units, stress-free: the host changes", "ZrO2 with 3 X on cation sites and 3 V on cation sites, in a cell of 32 formula units, stress-free: the element X changes", "ZrO2 with n Ga on cation sites and n V on cation sites, in a cell of 32 formula units, stress-free: the number n changes"], "method": "Plane-wave PAW DFT in our DFT code, with static nuclei, in a neutral periodic cell of 32 formula units, Zr26Ga3V3O64. Structures were searched with the learned potential PET-MAD, which also proposed the steps, and relaxed on r²SCAN+rVV10's forces at the k-point (¼, ¼, ¼). Values in r²SCAN, PBEsol and LDA are each relaxed again in that functional, on its own lattice, and HSE06's are single points on the r²SCAN+rVV10 structures. Energies, gaps and charges are taken on four k-points that include Γ, after a search for lower electronic states, which also tries spin in the main method, and in the others if the gap is narrow. A gap is between the last filled and the first empty level there, a defect's included. The smooth cutoff is centred at 570 eV, or 510 eV in HSE06. The cell's edges are free and its angles held, but for the monoclinic phase's own. The polar phase's long axis is a, its polar and spacer layers alternate along b, and its polar axis is c. Space groups are those of the pure oxides. Each phase was tested for a plateau by relaxing its atoms further, towards 0.001 eV/Å, and then its cell if they moved, and any fall of over 0.5 meV per formula unit was kept. The cations are in one fixed quasi-random arrangement. Coordinations are Hoppe's effective ones, with their weighted bond lengths. The search for the tetragonal phase leans against forms in which Hf and Zr lose their eighth bond, and of two searches for a sevenfold phase, one that keeps it whole is preferred to one that half collapses. Two cells' levels are lined up by the mean electrostatic potential at their O atoms. There is no vibrational, surface or interface energy.", "known_errors": ["The checks against measurements give mean differences, for r²SCAN+rVV10 unless another method is named. Our marks were set beforehand. A value's is in brackets, and changes between compositions or stresses have to be within 50% of their size, with 80% going the right way.", "The polar phase's lattice constants, against measured ones of HfO2 with Ce, Y or Zr and of ZrO2: 0.6% off on 16 values (mark 1%). This met our marks.", "The HSE06 gap, against a film of Hf0.5Zr0.5O2: 6% too high on 1 value (mark 10%). This met our marks.", "The tetragonal phase's energy over the monoclinic's at 0 K, against the heats of that change in hot HfO2 and ZrO2: 28% too high on 2 values (mark 30%); the change is 98% off. This missed our marks.", "Whether the dopants with which one lab found a high remanent polarisation (Y, La, Sr, Ba, Nd, Sm and Er) favour polar over monoclinic HfO2, at 6.25%, more than those with a low one (Al, Ga, In, Mg, Co and Ni): 42 of 42 pairs go the right way. This met our marks. The order within either group wasn't tested.", "Which way HfO2's phases move with more Y, Sr, Ba, Mg or Ce, against experiment: 5 of 6 go the right way. This met our marks. The wrong one is Mg's.", "Other dopants weren't checked, nor the effects of vacancies or strain.", "VASP's r²SCAN+rVV10 differs by 6% on 23 energies (of 36 meV per formula unit on average).", "In undoped crystals, on 33 energies (of 47 meV per formula unit on average), the differences from the RPA are 6% for r²SCAN+rVV10, 33% for r²SCAN, 13% for PBEsol, 35% for LDA and 50% for HSE06.", "A doped cell's stress-free phases are searched twice, the second time harder. So a lower form may remain.", "Another quasi-random arrangement of the dopants changed 84 energies between phases by 24% on average, and 28 meV per formula unit at most."], "doubts": ["Some of these results are doubtful; see the notes after them."], "energy_over_the_polar_phase_meV_per_formula_unit": {"monoclinic (P2₁/c)": {"r²SCAN+rVV10": -28.5, "r²SCAN": -41.0, "PBEsol": -40.0, "HSE06": -52.9, "methods_agree_on_the_sign": "yes among these, but the polar phase isn't kept in LDA"}, "antipolar orthorhombic (Pbca)": {"r²SCAN+rVV10": 48.6, "r²SCAN": 56.4, "PBEsol": 42.3, "HSE06": 64.5, "methods_agree_on_the_sign": "yes among these, but the polar phase isn't kept in LDA"}, "tetragonal (P4₂/nmc)": {"r²SCAN+rVV10": -44.7, "r²SCAN": -45.1, "PBEsol": -40.1, "HSE06": -47.3, "methods_agree_on_the_sign": "yes among these, but the polar phase isn't kept in LDA"}}, "lowest_of_these": {"r²SCAN+rVV10": "tetragonal", "r²SCAN": "tetragonal", "PBEsol": "tetragonal or monoclinic (within 2 meV)", "HSE06": "monoclinic"}, "r²SCAN+rVV10_over_the_polar_phase_in_two_other_quasi_random_arrangements_searched_once_meV_per_formula_unit": ["no polar phase was found", "no polar phase was found"], "changes": {"from": "ZrO2, stress-free", "the monoclinic (P2₁/c) phase's energy over the polar phase's, in meV per formula unit": {"r²SCAN+rVV10": 5.7, "r²SCAN": 9.4, "PBEsol": 12.7, "HSE06": 9.8, "methods_agree_on_the_sign": "yes among these, but the polar phase isn't kept in LDA"}, "the antipolar orthorhombic (Pbca) phase's energy over the polar phase's, in meV per formula unit": {"r²SCAN+rVV10": 62.4, "r²SCAN": 66.4, "PBEsol": 53.5, "HSE06": 71.9, "methods_agree_on_the_sign": "yes among these, but the polar phase isn't kept in LDA"}, "the tetragonal (P4₂/nmc) phase's energy over the polar phase's, in meV per formula unit": {"r²SCAN+rVV10": -71.5, "r²SCAN": -75.5, "PBEsol": -66.1, "HSE06": -79.0, "methods_agree_on_the_sign": "yes among these, but the polar phase isn't kept in LDA"}, "the polar phase's gap, in eV": {"r²SCAN+rVV10": -2.16, "r²SCAN": -2.08, "PBEsol": -1.87, "HSE06": -2.13, "methods_agree_on_the_sign": "yes among these, but the polar phase isn't kept in LDA"}, "the polar phase's last filled and first empty levels, in eV": {"HSE06": [0.06, -2.07]}}, "phases": {"polar orthorhombic (Pca2₁)": {"search": "PET-MAD relaxed 51 starts, of which 29 kept this phase, and r²SCAN+rVV10 refined 3.", "r²SCAN+rVV10": {"a_b_c_A": [5.301, 5.012, 5.051], "volume_per_cation_site_A3": 33.55, "by_element": {"Ga": {"coordination": 4.7, "bond_A": 1.952, "bader_charge_e": 2.01}, "Zr": {"coordination": 6.3, "bond_A": 2.125, "bader_charge_e": 2.69}, "V": {"coordination": 4.4, "bond_A": 1.803, "bader_charge_e": 2.35}, "O": {"coordination": 2.9, "bond_A": 2.058, "bader_charge_e": -1.3}}, "mean_anion_shifts_from_fluorite_A": {"tetragonal_along_a": 0.407, "polar_along_c": 0.179, "antipolar_along_c": 0.244}, "rms_shift_from_the_pure_phase_A": 0.26}, "r²SCAN": {"a_b_c_A": [5.335, 5.021, 5.063]}, "PBEsol": {"a_b_c_A": [5.285, 5.004, 5.042]}, "gap_eV": {"r²SCAN+rVV10": 2.24, "r²SCAN": 2.32, "PBEsol": 2.0, "HSE06": 3.39}}, "monoclinic (P2₁/c)": {"search": "PET-MAD relaxed 51 starts, of which 51 kept this phase, and r²SCAN+rVV10 refined 2.", "r²SCAN+rVV10": {"a_b_c_A": [5.364, 5.098, 5.094], "angles_deg": [90.0, 90.0, 97.8], "volume_per_cation_site_A3": 34.5, "by_element": {"Ga": {"coordination": 4.9, "bond_A": 1.949, "bader_charge_e": 2.01}, "Zr": {"coordination": 6.3, "bond_A": 2.123, "bader_charge_e": 2.68}, "V": {"coordination": 4.4, "bond_A": 1.802, "bader_charge_e": 2.36}, "O": {"coordination": 2.9, "bond_A": 2.055, "bader_charge_e": -1.29}}}, "r²SCAN": {"a_b_c_A": [5.382, 5.113, 5.106], "angles_deg": [90.0, 90.0, 97.9]}, "PBEsol": {"a_b_c_A": [5.343, 5.091, 5.104], "angles_deg": [90.0, 90.0, 98.3]}, "LDA": {"a_b_c_A": [5.286, 5.049, 5.07], "angles_deg": [90.0, 90.0, 98.3]}, "gap_eV": {"r²SCAN+rVV10": 2.4, "r²SCAN": 2.42, "PBEsol": 2.07, "LDA": 2.02, "HSE06": 3.56}, "last_filled_and_first_empty_levels'_shifts_from_the_polar_phase_eV": {"HSE06": [0.1, 0.27]}}, "antipolar orthorhombic (Pbca)": {"search": "PET-MAD relaxed 67 starts, of which 50 kept this phase, and r²SCAN+rVV10 refined 7.", "r²SCAN+rVV10": {"a_b_c_A": [5.219, 4.992, 5.064], "volume_per_cation_site_A3": 32.98, "by_element": {"Ga": {"coordination": 5.5, "bond_A": 2.01, "bader_charge_e": 2.02}, "Zr": {"coordination": 6.7, "bond_A": 2.14, "bader_charge_e": 2.69}, "V": {"coordination": 4.3, "bond_A": 1.815, "bader_charge_e": 2.32}, "O": {"coordination": 3.1, "bond_A": 2.079, "bader_charge_e": -1.29}}}, "r²SCAN": {"a_b_c_A": [5.236, 5.007, 5.082]}, "PBEsol": {"a_b_c_A": [5.212, 4.986, 5.054]}, "LDA": {"a_b_c_A": [5.167, 4.947, 5.012]}, "gap_eV": {"r²SCAN+rVV10": 2.15, "r²SCAN": 2.19, "PBEsol": 1.92, "LDA": 1.9, "HSE06": 3.25}, "last_filled_and_first_empty_levels'_shifts_from_the_polar_phase_eV": {"HSE06": [0.13, 0.0]}}, "tetragonal (P4₂/nmc)": {"search": "PET-MAD relaxed 75 starts, of which 75 kept this phase, and r²SCAN+rVV10 refined 7.", "r²SCAN+rVV10": {"a_b_c_A": [5.268, 5.039, 5.053], "volume_per_cation_site_A3": 33.53, "by_element": {"Ga": {"coordination": 4.0, "bond_A": 1.88, "bader_charge_e": 2.0}, "Zr": {"coordination": 6.3, "bond_A": 2.13, "bader_charge_e": 2.69}, "V": {"coordination": 4.5, "bond_A": 1.795, "bader_charge_e": 2.36}, "O": {"coordination": 2.8, "bond_A": 2.049, "bader_charge_e": -1.3}}, "rms_shift_from_the_pure_phase_A": 0.34, "share_of_Hf_and_Zr_with_eight_bonds_of_those_that_vacancies_allow": 0.46}, "r²SCAN": {"a_b_c_A": [5.301, 5.051, 5.071]}, "PBEsol": {"a_b_c_A": [5.257, 5.033, 5.048]}, "LDA": {"a_b_c_A": [5.182, 4.986, 5.0]}, "gap_eV": {"r²SCAN+rVV10": 2.58, "r²SCAN": 2.54, "PBEsol": 2.26, "LDA": 2.36, "HSE06": 3.78}, "last_filled_and_first_empty_levels'_shifts_from_the_polar_phase_eV": {"HSE06": [-0.04, 0.35]}}, "non-polar orthorhombic (Pbcn)": {"search": "PET-MAD relaxed 27 starts, of which 0 kept this phase, and r²SCAN+rVV10 refined 2.", "not_found": "In r²SCAN+rVV10 it relaxed to a structure nearer to the tetragonal phase. It ended 0.30 Å rms from the pure tetragonal phase, with 0 atoms over 0.7 Å from its sites, and 18% of the way to the polar phase. That end lies at -17.2 meV per formula unit from the polar phase."}}, "r²SCAN+rVV10_structure_of_the_polar_phase": {"cell_A": [[10.601, 0.0, 0.0], [0.0, 10.025, 0.0], [0.0, 0.0, 10.101]], "fractional_positions": {"Ga": "0.0173 0.0012 0.9980; 0.4979 0.2608 0.2726; 0.5148 0.4969 0.5087", "Zr": "0.0136 0.0011 0.4964; 0.9937 0.2410 0.2479; 0.9897 0.2382 0.7505; 0.0203 0.5118 0.9949; 0.0056 0.4988 0.4977; 0.9932 0.7558 0.2449; 0.9826 0.7439 0.7428; 0.2392 0.0141 0.2488; 0.2338 0.0042 0.7559; 0.2688 0.2517 0.0008; 0.2682 0.2424 0.5019; 0.2395 0.5104 0.7371; 0.2671 0.7395 0.9973; 0.2587 0.7278 0.4889; 0.5158 0.0284 0.0188; 0.5104 0.0053 0.4933; 0.4870 0.2400 0.7492; 0.5226 0.5120 0.9936; 0.4891 0.7442 0.2515; 0.7389 0.0088 0.2462; 0.7420 0.9961 0.7608; 0.7668 0.2480 0.9910; 0.7641 0.2338 0.5041; 0.7331 0.5117 0.7381; 0.7714 0.7454 0.9994; 0.7521 0.7293 0.4854", "V": "0.2153 0.5025 0.2567; 0.4718 0.7683 0.7698; 0.7158 0.4868 0.2574", "O": "0.1570 0.1667 0.1415; 0.1108 0.1399 0.3811; 0.1405 0.1393 0.6305; 0.1058 0.1307 0.8857; 0.0602 0.4185 0.1788; 0.1806 0.4028 0.4047; 0.0755 0.4010 0.6622; 0.1826 0.4060 0.9142; 0.1604 0.6357 0.1308; 0.0931 0.6313 0.3734; 0.1306 0.6417 0.6208; 0.1144 0.6448 0.8709; 0.0741 0.9170 0.1569; 0.1687 0.8905 0.4016; 0.0787 0.9004 0.6630; 0.1833 0.8980 0.9164; 0.4076 0.1561 0.1439; 0.3579 0.0981 0.3900; 0.3906 0.0935 0.6359; 0.3605 0.1069 0.8901; 0.3041 0.4047 0.1627; 0.4310 0.3458 0.4245; 0.3192 0.3330 0.6782; 0.4326 0.3509 0.9198; 0.4212 0.6472 0.0946; 0.3255 0.6178 0.3256; 0.3712 0.5805 0.5855; 0.3670 0.6173 0.8548; 0.3331 0.8747 0.1483; 0.4196 0.8376 0.4234; 0.3269 0.8212 0.6821; 0.4387 0.8562 0.9068; 0.6567 0.1403 0.1201; 0.6076 0.1441 0.3710; 0.6404 0.1169 0.6244; 0.6097 0.1470 0.8779; 0.5664 0.4044 0.1767; 0.6849 0.3967 0.4032; 0.5765 0.3882 0.6555; 0.6818 0.4131 0.9135; 0.6660 0.6215 0.1282; 0.5861 0.6166 0.3706; 0.6358 0.6247 0.6082; 0.6048 0.6571 0.8617; 0.5737 0.9073 0.1737; 0.6672 0.8965 0.4159; 0.5635 0.8761 0.6812; 0.6779 0.9133 0.9339; 0.9042 0.1204 0.1102; 0.8619 0.1057 0.3705; 0.8924 0.1061 0.6203; 0.8517 0.1262 0.8601; 0.8123 0.3751 0.1750; 0.9289 0.3356 0.4219; 0.8246 0.3462 0.6661; 0.9329 0.3504 0.9217; 0.9202 0.6443 0.0992; 0.8335 0.5986 0.3430; 0.8830 0.6078 0.6095; 0.8615 0.6149 0.8628; 0.8237 0.8510 0.1702; 0.9210 0.8391 0.4196; 0.8146 0.8393 0.6628; 0.9239 0.8693 0.9041"}}, "notes_on_the_results": {"doubts": ["The cell that is listed as the polar phase is strongly distorted, and lies 27% of the way to the tetragonal phase. The other energies count from it.", "In LDA, the polar phase relaxed to a structure nearer to the tetragonal phase. It ended 0.30 Å rms from the pure tetragonal phase, with 1 atom over 0.7 Å from its sites, and 11% of the way to the polar phase.", "The cell that is listed as tetragonal is so only on average. It has distorted with the cell's own period, and only 46% of the Hf and Zr that could have eight bonds keep them. An undistorted tetragonal phase would lie higher."]}, "run_times": ["one phase's search with PET-MAD, and its r²SCAN+rVV10 relaxations in our DFT code, 20 runs (96 atoms): 143 to 1,755 s each on 8 vCPUs (AMD EPYC, AMD EPYC 9755, Intel Xeon, Intel Xeon 6975P-C).", "tighter r²SCAN+rVV10 relaxations of the phases in our DFT code, 8 runs (96 atoms): 65 to 209 s each on 8 vCPUs (AMD EPYC 9755, Intel Xeon 6975P-C, Intel Xeon Platinum 8488C).", "r²SCAN+rVV10 single points in our DFT code, with a search for lower electronic states and Bader charges (96 atoms): 1,240 s on 8 vCPUs (AMD EPYC 9755).", "the phases, bands and saddle relaxed again in r²SCAN, in our DFT code, with steps from PET-MAD (96 atoms): 208 s on 8 vCPUs (AMD EPYC 9755).", "tighter r²SCAN relaxations of the phases in our DFT code (96 atoms): 208 s on 8 vCPUs (AMD EPYC 9755).", "r²SCAN single points in our DFT code, with a search for lower electronic states (96 atoms): 275 s on 8 vCPUs (AMD EPYC 9755).", "the phases, bands and saddle relaxed again in PBEsol, in our DFT code, with steps from PET-MAD (96 atoms): 141 s on 8 vCPUs (AMD EPYC 9755).", "tighter PBEsol relaxations of the phases in our DFT code (96 atoms): 175 s on 8 vCPUs (AMD EPYC 9755).", "PBEsol single points in our DFT code, with a search for lower electronic states (96 atoms): 100 s on 8 vCPUs (AMD EPYC 9755).", "the phases, bands and saddle relaxed again in LDA, in our DFT code, with steps from PET-MAD (96 atoms): 387 s on 8 vCPUs (AMD EPYC 9755).", "tighter LDA relaxations of the phases in our DFT code (96 atoms): 110 s on 8 vCPUs (AMD EPYC 9755).", "LDA single points in our DFT code, with a search for lower electronic states (96 atoms): 52 s on 8 vCPUs (AMD EPYC 9755).", "HSE06 single points in our DFT code, with a search for lower electronic states (96 atoms): 38 s on one H100."]}